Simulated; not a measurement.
{"formula": "Mg4Te3S", "space_group": "Pmn2_1", "property": "surface energy and band edges", "of": {"face": "(1 1 0)", "termination": "Te, with Mg at 0.14 Å and Te at 0.44 Å beneath it as cut"}, "method": {"name": "r²SCAN+rVV10 on a slab, with HSE06 for the band edges that are marked so", "program": "dft", "known_error": "In our tests on ten faces, ionisation energies were on average 0.4 eV off in HSE06 and 0.8 in r²SCAN, and up to 1.1 and 1.7 too low (MgO), and seven faces' affinities 0.3 and 0.4 eV off on average, and up to 0.9 and 1.2; the surface energy is untested."}, "notes": ["The cut breaks 7.2 Mg–Te (2.78 to 2.80 Å) bonds per nm², for the two new faces together.", "The slab is bare and stoichiometric. A learned potential (PET-OMat) chose its cut and starting positions, from which r²SCAN+rVV10 relaxed it, with its middle held. A reconstruction may have been missed.", "The remaining notes are on the crystal's structure and ground state.", "The gap in r²SCAN+rVV10 is typically 20 to 30% too narrow, by our tests.", "With spin–orbit coupling a gap in r²SCAN+rVV10 is usually too narrow, so it needn't be nearer the real one than the gap without."], "caution": "The crystal's structure or ground state is in some doubt; see the notes after the results.", "structure": {"cell": {"a": 8.837, "b": 7.648, "c": 7.172}, "sites": [["Mg", "2a", 0, 0.1335, 0], ["Mg", "2a", 0, 0.8259, 0.4546], ["Mg", "4b", 0.2308, 0.6783, 0.0009], ["Te", "2a", 0, 0.1581, 0.6114], ["Te", "4b", 0.2481, 0.3301, 0.1127], ["S", "2a", 0, 0.8285, 0.1112]], "relaxed_in": "r²SCAN+rVV10", "starting_structure": "a calculated one from the Alexandria database", "slab": {"atoms": 48, "thickness_A": 17.3, "surface_cell": {"a": 7.17, "b": 11.69, "gamma": 90.0}}}, "values": {"surface_energy_J_per_m2": 0.48, "ionisation_energy_eV": 6.28, "electron_affinity_eV": 3.22, "ionisation_energy_hse06_eV": 6.52, "electron_affinity_hse06_eV": 3.18, "gap_at_face_eV": 3.07, "tensile_surface_stress_averaged_over_directions_N_per_m": 0.4, "outer_atoms_move_out_from_slab_middle_A": {"Te": 0.15}}, "ground_state": {"method": "r²SCAN+rVV10", "program": "dft", "energy_above_hull_meV_per_atom": 28, "magnetic_order": "none"}, "notes_on_the_results": {"notes": ["The values leave out spin–orbit coupling, which takes the crystal's gap from 3.07 to 2.89 eV, and can move both band edges.", "Another cut of this face gives 0.51 J/m².", "The remaining notes are on the crystal's structure and ground state.", "Learned potentials relaxed some other structures of this formula and put them higher, and DFT didn't calculate them, so one may still be lower."]}, "run_times": {"this_property": ["The learned potential PET-OMat, first guess at the structure, which DFT may not use (16 atoms): 13 s on 4 vCPUs (AMD EPYC).", "The learned potential PET-OMat, screening and relaxations of candidate slabs, 3 runs (at most 128 atoms): from 66 s (1 face) to 7.3 min (13 faces) on 16 vCPUs (AMD EPYC), summing to 9.8 min.", "r²SCAN+rVV10 relaxation in a fixed cell, 10 runs (cell with vacuum): from 33 s (32 atoms, 6 k-points, 4 steps) to 60 s (48 atoms, 6 k-points, 5 steps) on 16 vCPUs (AMD EPYC), summing to 7.3 min.", "r²SCAN+rVV10 single point, 13 runs (cell with vacuum): from 17 s (32 atoms, 4 k-points) to 43 s (48 atoms, 9 k-points) on 16 vCPUs (AMD EPYC), summing to 6.0 min.", "r²SCAN+rVV10 single point, 6 runs: from 19 s (16 atoms, 3×3×3 k-mesh) to 46 s (32 atoms, 4 k-points, cell with vacuum) on 4 vCPUs (AMD EPYC), summing to 3.0 min.", "r²SCAN+rVV10 single point with band energies, 5 runs (48 atoms, cell with vacuum): from 65 s to 99 s (both of those: 6 k-points, bands at 14 k-points) on 16 vCPUs (AMD EPYC), summing to 6.7 min.", "r²SCAN+rVV10 single point with band energies (16 atoms, 3×3×3 k-mesh, bands at 1 k-point): 20 s on 4 vCPUs (AMD EPYC).", "HSE06 single point with band energies (16 atoms, 3×3×3 k-mesh, bands at 3 k-points): 40 s on 16 vCPUs (AMD EPYC).", "HSE06 single point, 5 runs (32 atoms, 4 k-points, cell with vacuum): 13 to 22 min each on 16 vCPUs (AMD EPYC), summing to 85 min.", "Together these used 31 vCPU-hours.", "These runs were for 5 cuts of its faces together."]}}